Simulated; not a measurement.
{"material": "amorphous SiO₂/largely crystalline HfO₂ with an oxide layer of 75% Nb and 25% Sc", "family": "dipole layers between amorphous silica and largely crystalline hafnia", "design": {"dopant": "Sc", "codopant": "Nb", "share": 75}, "added_cations_1e14_per_cm2": {"Nb": 5.44, "Sc": 1.81}, "method": "Learned potentials made this structure. NEP89 quenched the two films, and PET-MAD relaxed them, and then, with every mass set to 25 u, melted the middle of the stack at 5000 K, held it at 3200 K for 4.5 ps, cooled it to 1400 K in 9 ps and then to 100 K, and relaxed it. r²SCAN at 500 eV (PAW, Γ point, dipole correction) then relaxed it for up to 12 steps, towards 0.12 eV/Å. Atoms tagged 0 stayed where the potentials put them, and those tagged 2 moved as one body. The undoped stacks' and crystalline oxides' values were calculated beforehand in the DFT code, with the same PAW files. A threshold shift is the vacuum step of a blank, which is the same stack with a layer of HfO₂, less this stack's.", "check_against_measurements": "This method missed its check: for six elements, differences between mean shifts were 0.32 V off, where 0.25 was allowed and predicting no change gives 0.44. That supports a large change's direction, and not its size. The other quantities are unchecked. No measured shift was compared for Nb. Measured with Sc alone, in other stacks: −0.05 V for a whole film of its oxide, with fixed charge taken out (Adachi et al., ECS Transactions 11(4), 157, 2007).", "limits": "There is no silicon channel, gate metal or fixed charge, and the layer was put at the interface by hand. The potentials have no explicit long-range electrostatics. PET-MAD's energies favour large dipoles more than r²SCAN's do, so it probably exaggerates differences between layers. The slab's free faces can set its gap. The melt's height is fixed by an assumed volume for each oxide, which the added thickness mostly repeats.", "note": "This is one small glass. Its step scatters from glass to glass by 0.6 to 1.2 V, depending on the layer, so only the mean of many is a prediction. A state's shares are as the DFT code divides it among the atoms, and another division would give other shares.", "zero_of_the_shifts": "The blank only adds HfO₂ to HfO₂, which should shift nothing, yet its vacuum step lies 0.26 ± 0.05 V from that of the stack with no layer, for an unknown cause. So the zero of these shifts is unsure by about that much, and those from the blank were mostly more negative than the measured ones. This layer's mean shift is negative from the blank and positive from the stack with no layer, so the calculation doesn't show which way it moves a threshold.", "threshold_shift_of_all_cells_V": {"mean": -0.205, "standard_error": 0.066, "cells": 126, "mean_from_the_stack_with_no_layer": 0.056}, "r2SCAN": {"vacuum_step_hafnia_less_silica_eV": -0.693, "slab_gap_eV": 2.774, "highest_filled_state_shares": {"O": 0.95, "Si": 0.0, "Hf": 0.05, "Sc": 0.0, "Nb": 0.0}, "lowest_empty_state_shares": {"O": 0.33, "Si": 0.01, "Hf": 0.03, "Sc": 0.01, "Nb": 0.63}, "threshold_shift_V": -0.925, "largest_force_left_eV_per_angstrom": 0.205, "dopants": {"Nb": {"effective_coordination_number": 4.7, "oxygen_bond_angstrom": 1.925, "share_of_its_oxygens_on_Si": 0.04, "share_of_its_oxygens_on_Hf": 0.77}, "Sc": {"effective_coordination_number": 4.24, "oxygen_bond_angstrom": 2.029, "share_of_its_oxygens_on_Si": 0.22, "share_of_its_oxygens_on_Hf": 0.44}}, "Si_O_Si_bridges": 46, "oxygens_on_one_Si": 4, "O_O_bonds": 0}, "structure_from_the_learned_potentials": {"cell_angstrom": [10.5, 10.5, 29.0], "elements": "O O O O Si O Si O O O O O Si O O Si Si Si O Si Si O O O Si O Si O O Si O O O Si O O O O O Si Si O O Si O O O O O Si Si O O O O O O Si Si O Si O O O Si Si O O Si O O Si O O Hf Hf O O O O O O O O O Hf Hf O Hf O Hf Hf Hf Hf O O Hf O Hf O O O O O O O O Hf Hf O Hf Hf Hf O O O Hf O O O O O O Hf O Hf O O O O O O Hf Hf O O O Hf O O O O Hf Hf Sc O O Nb Nb O O Sc O O O O Nb O Nb O O O O O O O O Nb O Nb", "tags": "10110000110111101011100100001110110111110001000101110100000011100101001011211212112221121211122221221211121222221122222121121111121221211112221211111111111111111111111111", "positions_angstrom": [[3.318, 9.214, 9.086], [8.443, 6.073, 7.55], [6.302, 6.049, 11.85], [5.057, 0.747, 9.15], [9.724, 2.888, 8.032], [2.887, 0.908, 7.736], [4.263, 3.494, 6.704], [10.034, 6.24, 5.54], [0.611, 9.186, 9.968], [9.232, 10.485, 11.169], [4.219, 4.968, 6.037], [9.664, 6.527, 9.946], [3.476, 3.041, 9.849], [4.864, 7.327, 10.048], [0.9, 5.743, 11.86], [7.697, 0.242, 5.561], [8.992, 1.537, 10.717], [8.454, 5.959, 5.917], [5.662, 0.938, 11.758], [2.316, 5.662, 11.057], [4.959, 6.87, 11.591], [3.634, 6.554, 7.899], [2.22, 6.694, 5.734], [9.646, 1.868, 9.283], [1.938, 1.7, 6.65], [7.77, 4.581, 5.327], [6.352, 8.117, 5.821], [4.83, 7.526, 5.677], [7.682, 4.868, 9.899], [6.249, 0.602, 10.234], [6.871, 3.529, 12.184], [3.028, 2.708, 5.948], [8.912, 8.761, 8.587], [8.903, 5.483, 8.981], [8.655, 2.882, 6.844], [7.429, 1.693, 10.238], [5.0, 8.239, 12.488], [3.643, 5.974, 11.98], [2.878, 1.514, 10.133], [5.502, 2.598, 12.04], [7.491, 9.409, 8.204], [9.236, 10.458, 5.118], [0.541, 7.594, 7.635], [10.423, 9.421, 11.467], [6.641, 9.567, 5.089], [3.904, 3.24, 8.296], [10.012, 4.357, 8.666], [6.869, 9.704, 9.69], [6.643, 8.289, 7.404], [3.511, 7.574, 9.186], [7.404, 4.915, 11.518], [7.615, 8.388, 16.92], [7.672, 0.173, 7.195], [9.872, 7.966, 12.028], [0.144, 10.117, 7.402], [0.609, 8.67, 5.234], [5.844, 3.1, 6.533], [0.024, 8.908, 8.483], [0.727, 7.261, 6.035], [7.322, 1.73, 5.009], [9.952, 6.43, 11.536], [2.45, 4.206, 10.353], [2.28, 6.907, 10.011], [1.306, 0.767, 5.478], [0.179, 10.134, 5.772], [3.484, 0.366, 9.087], [0.671, 2.4, 7.45], [8.83, 5.421, 12.207], [3.73, 6.478, 6.301], [7.495, 7.1, 5.275], [4.833, 3.229, 10.706], [7.357, 3.101, 5.916], [8.792, 3.456, 17.641], [7.41, 7.305, 14.616], [7.371, 7.157, 23.563], [1.008, 3.71, 19.744], [6.591, 0.038, 18.49], [8.519, 1.908, 23.991], [6.179, 3.72, 18.116], [8.845, 3.659, 22.178], [7.519, 8.439, 19.976], [10.174, 1.198, 14.806], [3.269, 5.404, 23.988], [0.871, 3.655, 21.985], [0.832, 8.907, 23.943], [0.652, 0.376, 19.738], [8.989, 5.36, 18.414], [8.52, 8.906, 23.991], [4.936, 3.624, 19.618], [6.12, 3.66, 21.978], [9.83, 1.907, 16.742], [6.185, 6.874, 16.167], [0.583, 7.277, 19.733], [7.371, 3.658, 23.564], [3.275, 8.911, 23.987], [6.078, 8.909, 23.932], [4.711, 8.91, 22.458], [9.847, 0.199, 18.141], [9.962, 8.908, 22.469], [3.274, 1.908, 23.987], [4.8, 5.455, 20.351], [3.59, 3.658, 22.17], [5.748, 4.974, 15.556], [4.562, 2.776, 13.31], [4.553, 1.574, 17.841], [3.595, 7.158, 22.178], [3.015, 3.432, 16.525], [4.71, 1.91, 22.457], [7.374, 0.156, 23.564], [0.83, 1.909, 23.946], [9.962, 1.909, 22.47], [2.124, 3.656, 23.568], [4.659, 10.492, 19.416], [10.352, 2.061, 20.386], [8.843, 7.161, 22.172], [6.074, 5.409, 23.935], [2.124, 7.158, 23.568], [6.121, 7.156, 21.976], [0.873, 7.161, 21.984], [2.774, 6.213, 16.857], [3.594, 0.16, 22.171], [3.158, 10.036, 14.051], [4.505, 7.823, 15.346], [2.129, 0.157, 23.569], [2.474, 4.864, 14.481], [6.058, 7.07, 19.849], [0.343, 3.443, 15.717], [4.902, 1.792, 20.377], [2.923, 3.448, 19.286], [0.826, 5.412, 23.936], [9.987, 9.037, 15.069], [8.516, 5.41, 23.987], [4.708, 5.407, 22.46], [1.041, 10.118, 14.645], [6.078, 1.911, 23.931], [4.761, 8.76, 20.319], [10.288, 9.047, 20.236], [9.042, 7.496, 15.65], [0.856, 2.259, 18.206], [8.847, 0.158, 22.178], [0.873, 0.157, 21.988], [6.122, 0.157, 21.978], [8.328, 9.287, 18.516], [9.958, 5.411, 22.463], [4.187, 3.837, 14.865], [0.064, 6.174, 15.491], [2.561, 0.477, 19.196], [1.448, 5.044, 15.994], [2.67, 1.901, 17.488], [4.352, 9.632, 17.475], [7.875, 5.694, 16.728], [9.792, 2.917, 13.817], [0.876, 9.968, 12.646], [7.791, 1.319, 16.608], [7.536, 5.722, 19.601], [10.285, 5.407, 20.314], [4.703, 9.188, 14.087], [5.932, 10.258, 15.063], [6.019, 0.746, 16.692], [2.197, 7.964, 18.902], [9.484, 2.456, 11.945], [8.25, 3.35, 14.944], [1.972, 8.766, 16.105], [5.67, 2.447, 15.794], [1.905, 0.892, 16.194], [9.686, 7.369, 18.234], [0.666, 4.962, 18.142], [3.172, 8.037, 17.23], [5.246, 7.109, 17.949], [7.094, 3.707, 16.383]]}, "structure_after_r2SCAN": {"cell_angstrom": [10.5, 10.5, 29.0], "elements": "O O O O Si O Si O O O O O Si O O Si Si Si O Si Si O O O Si O Si O O Si O O O Si O O O O O Si Si O O Si O O O O O Si Si O O O O O O Si Si O Si O O O Si Si O O Si O O Si O O Hf Hf O O O O O O O O O Hf Hf O Hf O Hf Hf Hf Hf O O Hf O Hf O O O O O O O O Hf Hf O Hf Hf Hf O O O Hf O O O O O O Hf O Hf O O O O O O Hf Hf O O O Hf O O O O Hf Hf Sc O O Nb Nb O O Sc O O O O Nb O Nb O O O O O O O O Nb O Nb", "tags": "10110000110111101011100100001110110111110001000101110100000011100101001011211212112221121211122221221211121222221122222121121111121221211112221211111111111111111111111111", "positions_angstrom": [[3.342, 9.223, 9.087], [8.443, 6.073, 7.55], [6.431, 6.167, 11.83], [5.059, 0.741, 9.167], [9.724, 2.888, 8.032], [2.887, 0.908, 7.736], [4.263, 3.494, 6.704], [10.034, 6.24, 5.54], [0.633, 9.218, 9.935], [9.235, 10.531, 11.167], [4.219, 4.968, 6.037], [9.712, 6.544, 9.936], [3.523, 3.047, 9.855], [4.969, 7.294, 9.912], [0.971, 5.759, 11.848], [7.697, 0.242, 5.561], [8.993, 1.574, 10.687], [8.454, 5.959, 5.917], [5.666, 0.911, 11.808], [2.436, 5.711, 11.101], [5.099, 6.994, 11.49], [3.634, 6.554, 7.899], [2.22, 6.694, 5.734], [9.577, 1.811, 9.209], [1.938, 1.7, 6.65], [7.77, 4.581, 5.327], [6.352, 8.117, 5.821], [4.83, 7.526, 5.677], [7.717, 4.897, 9.909], [6.253, 0.598, 10.238], [6.879, 3.607, 12.199], [3.028, 2.708, 5.948], [8.91, 8.756, 8.591], [8.928, 5.503, 8.98], [8.655, 2.882, 6.844], [7.399, 1.716, 10.296], [5.122, 8.449, 12.189], [3.816, 6.061, 11.933], [2.893, 1.533, 10.138], [5.529, 2.656, 12.018], [7.491, 9.409, 8.204], [9.236, 10.458, 5.118], [0.541, 7.594, 7.635], [10.459, 9.49, 11.423], [6.641, 9.567, 5.089], [3.904, 3.24, 8.296], [10.012, 4.357, 8.666], [6.88, 9.711, 9.696], [6.643, 8.289, 7.404], [3.561, 7.586, 9.167], [7.466, 4.968, 11.523], [7.689, 8.964, 16.547], [7.672, 0.173, 7.195], [9.963, 8.02, 12.007], [0.144, 10.117, 7.402], [0.609, 8.67, 5.234], [5.844, 3.1, 6.533], [0.024, 8.908, 8.483], [0.727, 7.261, 6.035], [7.322, 1.73, 5.009], [10.036, 6.483, 11.521], [2.565, 4.233, 10.432], [2.354, 6.944, 10.045], [1.306, 0.767, 5.478], [0.179, 10.134, 5.772], [3.48, 0.374, 9.093], [0.671, 2.4, 7.45], [8.928, 5.435, 12.204], [3.73, 6.478, 6.301], [7.495, 7.1, 5.275], [4.95, 3.166, 10.604], [7.357, 3.101, 5.916], [8.869, 4.003, 17.327], [7.698, 7.905, 14.24], [7.478, 7.767, 23.099], [1.126, 4.278, 19.295], [6.71, 0.648, 18.192], [8.626, 2.517, 23.527], [6.29, 4.325, 17.69], [8.952, 4.268, 21.714], [7.695, 8.992, 19.507], [10.465, 1.753, 14.463], [3.376, 6.013, 23.524], [0.978, 4.264, 21.521], [0.939, 9.516, 23.479], [0.796, 0.966, 19.289], [9.1, 5.919, 18.039], [8.627, 9.515, 23.527], [5.053, 4.247, 19.21], [6.227, 4.269, 21.514], [9.875, 2.481, 16.346], [6.354, 7.488, 15.663], [0.72, 7.877, 19.262], [7.478, 4.267, 23.1], [3.382, 9.52, 23.523], [6.186, 9.518, 23.468], [4.818, 9.519, 21.994], [10.016, 0.779, 17.711], [10.07, 9.518, 22.005], [3.381, 2.518, 23.523], [4.889, 6.09, 19.891], [3.697, 4.267, 21.706], [5.917, 5.551, 15.064], [4.492, 2.909, 13.176], [4.722, 2.165, 17.454], [3.702, 7.768, 21.714], [3.231, 4.073, 16.231], [4.817, 2.519, 21.993], [7.481, 0.766, 23.1], [0.937, 2.519, 23.482], [10.069, 2.518, 22.006], [2.231, 4.266, 23.104], [4.804, 11.11, 19.039], [10.466, 2.642, 19.928], [8.95, 7.77, 21.708], [6.181, 6.018, 23.471], [2.231, 7.767, 23.104], [6.228, 7.766, 21.512], [0.98, 7.77, 21.52], [2.977, 6.804, 16.379], [3.701, 0.77, 21.707], [3.314, 10.492, 13.544], [4.732, 8.485, 14.898], [2.236, 0.767, 23.105], [2.6, 5.272, 14.117], [6.191, 7.679, 19.391], [0.491, 4.021, 15.378], [5.009, 2.423, 19.948], [3.038, 4.022, 18.909], [0.933, 6.022, 23.472], [10.178, 9.688, 15.023], [8.624, 6.02, 23.523], [4.815, 6.017, 21.996], [1.257, 10.63, 14.377], [6.185, 2.52, 23.467], [4.883, 9.337, 19.86], [10.43, 9.636, 19.767], [9.272, 8.066, 15.394], [1.001, 2.804, 17.753], [8.954, 0.767, 21.714], [0.98, 0.766, 21.524], [6.229, 0.766, 21.514], [8.399, 9.967, 18.069], [10.065, 6.02, 21.999], [4.322, 4.325, 14.525], [0.258, 6.752, 15.034], [2.71, 1.053, 18.753], [1.591, 5.597, 15.622], [2.839, 2.483, 17.096], [4.613, 10.232, 17.066], [8.019, 6.253, 16.326], [9.991, 3.446, 13.49], [0.979, 10.102, 12.472], [7.951, 1.623, 16.263], [7.628, 6.277, 19.188], [10.407, 6.006, 19.844], [4.914, 9.798, 13.533], [6.038, 10.86, 14.641], [6.13, 1.252, 16.309], [2.366, 8.503, 18.459], [9.514, 2.617, 11.765], [8.508, 3.676, 14.769], [2.247, 9.359, 15.731], [5.883, 3.01, 15.431], [2.308, 1.483, 15.707], [9.832, 7.902, 17.736], [0.832, 5.526, 17.687], [3.438, 8.573, 16.841], [5.382, 7.664, 17.472], [7.209, 4.33, 16.02]]}, "run_times": ["melt and quench of 2 cells with the learned potential PET-MAD, 64 runs (170 atoms): 2,147 to 6,907 s each on 4 vCPUs (AMD EPYC, Intel Xeon).", "r²SCAN relaxation, 126 runs (170 atoms): 148 to 974 s each on 16 vCPUs (AMD EPYC, Intel Xeon).", "HSE06 single point, 4 runs (170 atoms): 543 to 800 s each on 16 vCPUs (AMD EPYC, Intel Xeon)."]}